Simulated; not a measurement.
{"formula": "Ti2PdAu", "space_group": "P4/mmm", "property": "altermagnetism and spin splitting", "method": {"name": "r²SCAN", "program": "dft", "known_error": "Its classing of a given order agreed with a second analysis for all 137 antiferromagnets in our tests, so it is as sure as the calculated order and structure."}, "notes": ["The values leave out spin–orbit coupling.", "The remaining notes are on the crystal's structure and ground state.", "r²SCAN can give a metal moments that are too large, or that the real one lacks, and can choose the wrong order."], "values": {"is_altermagnet": false, "largest_spin_moment_within_a_sphere_μB": 0.77}, "structure": {"cell": {"a": 4.009, "c": 3.998}, "sites": [["Ti", "2e", 0, 0.5, 0.5], ["Pd", "1a", 0, 0, 0], ["Au", "1c", 0.5, 0.5, 0]], "relaxed_in": "r²SCAN", "starting_structure": "a calculated one from the Alexandria database"}, "ground_state": {"method": "r²SCAN", "program": "dft", "energy_above_hull_meV_per_atom": 45, "magnetic_order": "antiferromagnetic"}, "notes_on_the_results": {"notes": ["In the calculated order, spins are parallel out to 2.83 Å, and opposed in 1/3 of the Ti–Ti pairs at 4.01 Å and in all at 4.90 Å. The real crystal's pattern can be another.", "It isn't an altermagnet, since a translation takes one spin's atoms to the other's, which makes the two spins' bands the same at every k-point. None of the orders that were searched is one."]}}